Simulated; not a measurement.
{"formula": "KLiBiF6", "space_group": "P-31c", "property": "effective masses", "method": {"name": "r²SCAN without spin–orbit coupling or phonons, as the bare bands' conductivity masses, averaged over each edge's carriers at 300 K", "program": "The DFT code and BoltzTraP2 26.3.1"}, "notes": ["A carrier's mass is the harmonic mean over directions.", "The distance to the next band is the least at one k-point, among the states within 0.1 eV of the edge.", "The masses are averaged over magnetic domains.", "Spin–orbit coupling splits a degenerate valence top, and can make the holes' density-of-states mass lighter.", "The moments are held in their order, which a real crystal may have lost at 300 K. Another order, even of nearly the same energy, can halve or double a heavy mass.", "Values are capped at 50 mₑ. A heavier mass is only rough, and the interpolation's noise can make it far too light.", "The remaining notes are on the crystal's structure and ground state.", "r²SCAN can choose the wrong magnetic order, or give one to a crystal that really has none."], "caution": "Some of these results are doubtful; see the notes after them.", "values": {"electron_mass_mₑ": 9.1, "electron_masses_by_direction_mₑ": {"in the ab plane": 7.2, "along c": 19}, "electron_density_of_states_mass_mₑ": 6.3, "effective_density_of_conduction_states_at_300_K_per_cm3": 4e+20, "distance_to_the_next_conduction_band_of_its_spin_eV": 0.0, "hole_mass_mₑ": 13, "hole_masses_by_direction_mₑ": {"in the ab plane": 8.7, "along c": "over 50"}, "hole_density_of_states_mass_mₑ": 16, "effective_density_of_valence_states_at_300_K_per_cm3": 1.6e+21, "distance_to_the_next_valence_band_of_its_spin_eV": 0.0}, "structure": {"cell": {"a": 5.517, "c": 11.476}, "sites": [["K", "2b", 0, 0, 0], ["Li", "2c", "1/3", "2/3", 0.25], ["Bi", "2d", "2/3", "1/3", 0.25], ["F", "12i", 0.0122, 0.3778, 0.1491]], "relaxed_in": "r²SCAN", "starting_structure": "a calculated one from the Alexandria database"}, "ground_state": {"method": "r²SCAN", "program": "dft", "energy_above_hull_meV_per_atom": 96, "magnetic_order": "antiferromagnetic"}, "notes_on_the_results": {"notes": ["Holes: 8.71 mₑ in the ab plane and 210 along c, with a harmonic mean of 12.8. Their density-of-states mass, with all bands and valleys, is 15.6 mₑ. Two bands of one spin meet at the edge, to within 5 meV.", "The gap of these bands, 0.55 eV, is well under HSE06's, 1.47, so their edges may be other states than the real ones, or have other shapes.", "The magnetic cell is twice as large as the crystal's primitive cell. That folds the bands, so the next band can be the same one, brought from another wavevector.", "The remaining notes are on the crystal's structure and ground state.", "Each spin is spread over several atoms or lies between them. The spin density's absolute value adds up to 1.09 μB per formula unit, and the moments within atomic spheres, without their signs, to 0.86. The state that counts as parallel spins has a net moment of 1.00 μB per formula unit.", "The ground state's band edges weren't searched for again with spin–orbit coupling, so its gap with that may be too wide.", "Where a spin is spread over several atoms, as here, the gap in r²SCAN was typically about half of HSE06's in our tests.", "By the formula's charges, its Bi has a partly filled s shell, so in the real crystal those ions may split into two valences, and have no moments. In our tests the lowest forms of BaBiO₃, SrBiO₃ and BiO₂ had two Bi sites and no moments."], "on_the_method": {"known_error": "We have no test on magnets or on bands as narrow as its electrons' and holes', whose masses depend strongly on the functional, and whose real carriers often hop as small polarons."}}, "run_times": {"this_property": ["r²SCAN single point with band energies, 4 runs (36 atoms, 96 k-points, spin-polarised): from 87 s (bands at 162 k-points) to 3.2 min (bands at 320 k-points) on 16 vCPUs (Intel Xeon), summing to 9.2 min.", "r²SCAN single point with band energies (36 atoms, 96 k-points, bands at 1 k-point, spin-polarised): 2.9 min on 4 vCPUs (Intel Xeon).", "BoltzTraP2, band interpolation and Boltzmann transport (36 atoms, 8 bands, 155 irreducible k-points): 5 s on 4 vCPUs (AMD EPYC).", "Together these used 2.7 vCPU-hours."]}}